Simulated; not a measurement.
{"formula": "PIO4", "space_group": "C2/c", "property": "spin–orbit splittings at the band edges", "method": {"name": "r²SCAN with spin–orbit coupling", "program": "dft", "known_error": "In our tests on 11 semiconductors with no atom heavier than tellurium, r²SCAN's split-off energies were typically 5% under the measured ones (in Carrier and Wei, arXiv:cond-mat/0403409), while its gaps are usually too narrow, and its spin splittings have had only one test against measurement (Sakano et al., arXiv:1205.3005)."}, "notes": ["The bands, and so the gap, were made self-consistent with spin–orbit coupling, with no atom moved.", "The crystal has an inversion, which with time reversal keeps every level twofold, so no band's spins are split.", "Coordinates of k are in the reciprocal axes of the conventional cell.", "The remaining notes are on the crystal's structure and ground state.", "The gap in r²SCAN is typically 20 to 30% too narrow, by our tests."], "caution": "The crystal's structure or ground state is in some doubt; see the notes after the results.", "structure": {"cell": {"a": 8.704, "b": 4.7, "c": 8.742, "beta": 91.79}, "sites": [["P", "4e", 0, 0.0509, 0.25], ["I", "4c", 0.25, 0.25, 0], ["O", "8f", 0.0365, 0.2432, 0.1121], ["O", "8f", 0.1411, 0.137, 0.7873]], "relaxed_in": "r²SCAN", "starting_structure": "a guess, made by putting other elements into another crystal's structure, and relaxing or resizing it with learned potentials"}, "values": {"r²SCAN_gap_without_the_coupling_eV": 3.05, "r²SCAN_gap_with_the_coupling_eV": 3.03, "valence_top_at": "near k = (0.67, 0, 0.42)", "conduction_bottom_at": "zone-boundary point k = (1, 0, 0)", "valence_spin_splitting_meV": 0, "valence_spin_splitting_coefficient_α_eV_Å": 0, "conduction_spin_splitting_meV": 0, "conduction_spin_splitting_coefficient_α_eV_Å": 0}, "ground_state": {"method": "r²SCAN", "program": "dft", "energy_above_hull_meV_per_atom": 0, "magnetic_order": "none"}, "notes_on_the_results": {"notes": ["Without the coupling, neither edge is a threefold level that lies clear of the other bands, so no split-off energy is given.", "The remaining notes are on the crystal's structure and ground state.", "The crystal's relaxation moved far from the starting structure."]}, "run_times": {"this_property": ["r²SCAN+SOC single point with band energies (12 atoms, 48 k-points, with a search for the band edges over many further k-points): 11 s on 16 vCPUs (AMD EPYC)."]}}